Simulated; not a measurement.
{"series": "The Ru vacancy on RuAl (CsCl type)", "what_changes": "the face", "about": "These values are gathered from the members' own records, and the series may have further members that aren't given here. A pair of members is compared in the methods that have both. The methods disagree on it if two put it in opposite orders, each by more than any stated margin, and it's otherwise too close to tell if one is within that margin. Signs are counted likewise. A percentage is null where the mean size is within the margin. Agreement between methods doesn't show that they're right.", "quantities": [{"quantity": "its migration barrier in the easiest direction, in eV", "methods_and_checks": ["Plane-wave DFT, on the structures of each member's meta-GGA, which began from a learned potential's search. PBEsol and RPBE are single points. A migration barrier is the highest saddle of the lowest route found on which the defect advances without end, over the lowest form that has the same atoms, which needn't lie on that route. The faces are bare and relaxed, and are ideal cuts unless a note says otherwise. A plane's energy here is the mean of an ideal cut's two sides, so a single face of another plane can be lower. This method missed its lab check. The main method differed from 11 measured barriers of a metal's own adatom, on faces of Al, Cu, Ir, Rh and W, by 22% on average (9 too high), and gave no value for 1 more. Our limit for passing is 20%. Vacancies, formation energies and compounds' faces are unchecked."], "members": [{"member": "(100)", "note": "Its cell has 112 sites.", "r²SCAN": 2.56, "PBEsol": 2.56, "RPBE": 2.34}, {"member": "(110)"}, {"member": "(111)", "note": "Its cell has 132 sites. In r²SCAN the Al adatom on (111) forms for under 0.15 eV, so in equilibrium this face wouldn't stay as it was cut. In r²SCAN the Ru vacancy on (111) forms for under 0.15 eV, so in equilibrium this face wouldn't stay as it was cut.", "r²SCAN": 2.05, "PBEsol": 2.21, "RPBE": 1.91}, {"member": "(210)"}, {"member": "(211)"}]}, {"quantity": "its activation energy in the easiest direction, with its effective formation from the bulk at the exact composition, in eV", "methods_and_checks": ["Plane-wave DFT, on the structures of each member's meta-GGA, which began from a learned potential's search. PBEsol and RPBE are single points. A migration barrier is the highest saddle of the lowest route found on which the defect advances without end, over the lowest form that has the same atoms, which needn't lie on that route. The faces are bare and relaxed, and are ideal cuts unless a note says otherwise. A plane's energy here is the mean of an ideal cut's two sides, so a single face of another plane can be lower. This method missed its lab check. The main method differed from 11 measured barriers of a metal's own adatom, on faces of Al, Cu, Ir, Rh and W, by 22% on average (9 too high), and gave no value for 1 more. Our limit for passing is 20%. Vacancies, formation energies and compounds' faces are unchecked."], "members": [{"member": "(100)", "note": "Its cell has 112 sites. Among the single defects, which set the chemical potentials: The search found other magnetic states, lower by up to 0.48 eV in r²SCAN, 0.15 eV in PBEsol and 0.24 eV in RPBE. Their energies are used, but their structures weren't relaxed again. r²SCAN tends to overstate metals' magnetism.", "r²SCAN": 4.15, "PBEsol": 4.06, "RPBE": 3.71}, {"member": "(110)"}, {"member": "(210)"}]}]}